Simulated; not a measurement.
{"formula": "NaFeVS3", "space_group": "P2_1/m", "property": "magnetic ground state among collinear orders", "method": {"name": "r²SCAN", "program": "dft", "known_error": "On insulators without a U in our tests, it told rightly whether a magnet has a net moment or is an antiferromagnet in 124 of 135, missed measured ordered moments by 0.4 μB on average, and gave an order to 9 of 22 that really have none. Its competing phases and elements may have used any of our builds. Put on one zero, their energies agreed within 0.13 meV per atom in nine of ten, but about one magnetic run in fifty ended in another state."}, "notes": ["The moments are spins alone, and a site's is that within a sphere whose radius is about 0.4 of its atom's shortest bond.", "A label such as S1 counts that element's sites, in the structure's order.", "r²SCAN's large moments can open a gap in a chalcogenide or pnictide of Fe, Co or Ni that is really a metal, as FeSe is, though a real gap may also be over twice as wide."], "caution": "Some of these results are doubtful; see the notes after them.", "values": {"magnetic_order": "antiferromagnetic", "kind_of_order_is_decided_in_this_method": true, "net_moment_μB_per_formula_unit": 0.0, "site_moments_μB": {"Fe": [3.06, -3.06], "V": [1.79, -1.79], "S1": [0.1, -0.1], "S2": [0.05, -0.05], "S3": [0.05, -0.05]}, "list_of_orders": [{"order": "the ground state's order (spins opposed in all of the Fe–V pairs at 2.77 Å, all of the Fe–Fe pairs at 2.79 Å, none of the V–V pairs at 3.67 Å and none at 6.62 Å)", "energy_meV_per_magnetic_atom": -377}, {"order": "spins opposed in all of the Fe–V pairs at 2.77 Å, all of the Fe–Fe pairs at 2.79 Å, all of the V–V pairs at 3.67 Å and all at 6.62 Å", "energy_meV_per_magnetic_atom": -375}, {"order": "spins opposed in all of the Fe–V pairs at 2.77 Å, all of the Fe–Fe pairs at 2.79 Å, all of the V–V pairs at 3.67 Å and none at 6.62 Å", "energy_meV_per_magnetic_atom": -375}, {"order": "Fe opposed to V (spins opposed in all of the Fe–V pairs at 2.77 Å, none of the Fe–Fe pairs at 2.79 Å, none of the V–V pairs at 3.67 Å and none at 6.62 Å)", "energy_meV_per_magnetic_atom": -285}, {"order": "parallel spins", "energy_meV_per_magnetic_atom": 0}]}, "structure": {"cell": {"a": 7.518, "b": 3.612, "c": 9.421, "beta": 113.16}, "sites": [["Na", "2e", 0.2755, 0.25, 0.3046], ["Fe", "2e", 0.415, 0.25, 0.8787], ["V", "2e", 0.8063, 0.25, 0.3422], ["S", "2e", 0.4092, 0.25, 0.6436], ["S", "2e", 0.7316, 0.25, 0.0568], ["S", "2e", 0.9587, 0.25, 0.6275]], "relaxed_in": "r²SCAN", "starting_structure": "a calculated one from the Alexandria database"}, "ground_state": {"method": "r²SCAN", "program": "dft", "energy_above_hull_meV_per_atom": 22}, "notes_on_the_results": {"notes": ["By their coarse meshes of k-points, the list's energies can be several meV off.", "The crystal's relaxation moved far from the starting structure.", "Spins are opposed in all of the Fe–V pairs at 2.76 Å and in all of the Fe–Fe pairs at 2.80 Å.", "This is the lowest state found from 35 collinear starts. The list's distances and energies, per Fe or V atom, are from rougher runs with fewer k-points, on one structure close to the final one. With the two compared states relaxed and with the full k-points, this state lies 13.2 meV per Fe or V atom below the state that parallel spins led to. Some spins of a parallel start turned over by themselves, so there is no relaxed parallel state to compare with. The list leaves out further states, from −175 up. In the list, the states at −285 and 0 are metals."]}}